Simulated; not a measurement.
{"formula": "LaNbO4", "space_group": "C2/c", "property": "point defect", "of": {"defect": "F on O's site", "site": ["O", "8f", 0.1497, 0.2949, 0.6602]}, "method": {"name": "HSE06 supercell at one k-point, with the atoms held where r²SCAN left them after a search in PBEsol, and corrected for its size", "program": "VASP 6.6.1, with our DFT code for the band gap and the permittivities, and pydefect 0.10.1 for the correction", "known_error": "Twenty donors' levels were 0.13 eV from measured ones on average, but the eight deeper than 0.1 eV were 0.3 off and the worst 1.2."}, "notes": ["Charges from +1 to −1 were calculated, in a supercell of 60 atoms whose images lie 10.3 Å apart. There, at one mean-value k-point, away from Γ, VASP relaxed nine defect structures with PBEsol, and then, with r²SCAN, the best at each charge that the defect held. A relaxation stops, often at its first step in the second functional, once it is predicted to gain under 4 meV more in the first or 8 meV in the second, and that gain is counted. One that runs out of steps may have up to 50 meV left. The size correction (after Kumagai and Oba) uses a static permittivity of 14 to 41 by axis. Of two sites it is on the one that is lowest at a charge of +1, by 0.17 eV in PBEsol. Its other charges were started only there, and on another site its levels may differ.", "Only the nearest neighbours are listed, so longer bonds may be left out.", "The remaining notes are on the crystal's structure and ground state.", "In a wide-gap oxide of Ti, V, Nb, Ta, Mo or W, the gap in r²SCAN is typically 0 to 15% below the measured edge of absorption, by our tests."], "caution": "Some of these results are doubtful; see the notes after them.", "structure": {"cell": {"a": 7.401, "b": 11.563, "c": 5.241, "beta": 131.53}, "sites": [["La", "4e", 0, 0.1287, 0.25], ["Nb", "4e", 0, 0.6069, 0.25], ["O", "8f", 0.1497, 0.2949, 0.6602], ["O", "8f", 0.2386, 0.4665, 0.179]], "relaxed_in": "r²SCAN", "starting_structure": "a measured one from the Crystallography Open Database"}, "values": {"host_band_gap_eV": 5.37, "stable_charges": [1, 0, -1], "transition_levels": [{"charges": "+1/0", "above_valence_band_eV": 4.11, "below_conduction_band_eV": 1.26}, {"charges": "0/-1", "above_valence_band_eV": 4.74, "below_conduction_band_eV": 0.63}]}, "ground_state": {"method": "r²SCAN", "program": "our DFT code", "energy_above_hull_meV_per_atom": 0, "magnetic_order": "none"}, "notes_on_the_results": {"notes": ["VASP then ran HSE06 on three of the defect's structures and on the perfect cell, with the atoms held. Those are the states that were stable in r²SCAN or might become so, and the hybrid hasn't tested any other charge. The valence-band top is the perfect cell's highest level, moved by r²SCAN's step from its k-point to the true top, and the gap of 5.4 eV is HSE06's by our DFT code.", "As the Fermi level rises through the gap, the defect's charge goes from +1 to 0, then −1. (+1/0) lies 4.11 eV above the valence-band top and 1.26 eV below the conduction-band bottom. (0/−1) lies 4.74 eV above the valence-band top and 0.63 eV below the conduction-band bottom.", "Counting from the valence-band top, the study from r²SCAN's energies, in the same gap, has (+1/0) at 4.18 eV; (0/−1) at 4.66 eV.", "At a charge of +1, it has 1 Nb at 2.10 Å and 2 La at 2.56 Å, where O had 1 Nb at 1.85 Å and 2 La at 2.47 to 2.53 Å. At a charge of 0, with one unpaired electron and 90% of the atoms' spin on one Nb, it has 1 Nb at 2.15 Å and 2 La at 2.52 Å, where O had 1 Nb at 1.85 Å and 2 La at 2.47 to 2.53 Å. At a charge of −1, it has 1 Nb at 2.28 Å, 2 La at 2.50 to 2.66 Å and 1 O at 2.77 Å, where O had 1 Nb at 1.85 Å, 2 La at 2.47 to 2.53 Å and 1 O at 2.82 Å.", "In the study in r²SCAN, the last electron at a charge of −1 is bound hardly more deeply, if at all, than one that traps itself in the perfect crystal, which gains 0.70 eV with its self-interaction avoided. So it may belong or pass to the host, and that charge may not be stable. In such a compound of Nb, HSE06's gap may be too wide as well as too narrow, and the levels' depths err with it."]}, "run_times": {"this_property": ["Our DFT code, r²SCAN single point (12 atoms, 60 k-points): 9 s on 4 vCPUs (AMD EPYC).", "Our DFT code, HSE06 single point with band energies (12 atoms, 32 k-points, bands at 6 k-points): 83 s on 16 vCPUs (AMD EPYC).", "Our DFT code, r²SCAN single point with band energies (12 atoms, 128 k-points, bands at 4 k-points): 12 s on 4 vCPUs (AMD EPYC).", "Our DFT code, r²SCAN DFPT Γ-point phonons, permittivity and Born charges with their ground state (12 atoms, 60 k-points, further k-points of its own for the field's response): 13 s on 16 vCPUs (AMD EPYC).", "Our DFT code, r²SCAN DFPT Γ-point phonons with their ground state (12 atoms, 224 k-points): 48 s on 16 vCPUs (Intel Xeon).", "pydefect, finite-size charge corrections, 10 runs: 2 to 3 s each on 4 vCPUs (AMD EPYC), summing to 21 s.", "Its runs, timed or not, include those on the perfect crystal, and the semilocal search for the defect's structures."]}}